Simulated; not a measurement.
{"formula": "Cs4AcPa3O12", "space_group": "Im-3m", "property": "electric field gradients and quadrupole couplings", "method": {"name": "r²SCAN", "program": "dft", "known_error": "In our tests on 74 crystals, none a known magnet or with a U, 83 quadrupole couplings lay typically 10% from the measured ones, but small ones can be far off, and in four salts with nearly degenerate d orbitals Fe's Mössbauer splittings were mostly 1.6 to 3 times too large."}, "notes": ["The gradients are for atoms at rest. Vzz is the tensor's principal value of largest size. A coupling is the size of eQVzz/h, for the isotope's tabulated quadrupole moment Q (Stone, IAEA, INDC(NDS)-0833, 2021). A site's number counts its element's sites in the structure's order.", "Spin–orbit coupling is left out, which can move the gradients at and beside Pa. In our tests it moved some heavy elements' by next to nothing, and Bi's in Bi₂Se₃ by over half.", "The gradients are those of the magnetic state, whose order, uneven filling of the orbitals or slight distortion can give a site a gradient or an asymmetry that the structure's symmetry forbids. Where it makes a site's atoms differ, the largest is given. An NQR line leaves out the hyperfine field of that order, which would split it.", "The remaining notes are on the crystal's structure and ground state.", "Few compounds of Pa have been made, so a missing competing phase is likelier than usual.", "Without a U, r²SCAN can turn an insulating oxide or halide with moments into a metal.", "r²SCAN can give a metal moments that are too large, or that the real one lacks, and can choose the wrong order."], "caution": "Some of these results are doubtful; see the notes after them.", "structure": {"cell": {"a": 9.04}, "sites": [["Cs", "8c", 0.25, 0.25, 0.25], ["Ac", "2a", 0, 0, 0], ["Pa", "6b", 0, 0.5, 0.5], ["O", "12d", 0.25, 0, 0.5], ["O", "12e", 0.273, 0, 0]], "relaxed_in": "r²SCAN", "starting_structure": "a calculated one from the Alexandria database"}, "values": {"sites": {"Cs": {"Vzz_1e21_V_per_m2": 5.38, "asymmetry": 0.0, "isotope": "133Cs", "quadrupole_coupling_size_MHz": 0.446, "highest_NQR_line_MHz": 0.096}, "Ac": {"Vzz_1e21_V_per_m2": 0.0}, "Pa": {"Vzz_1e21_V_per_m2": null}, "O1": {"Vzz_1e21_V_per_m2": 0.29, "asymmetry": 0.0, "Vzz_axis": "along ⟨100⟩ (towards a neighbouring Pa)", "isotope": "17O", "quadrupole_coupling_size_MHz": 0.179, "highest_NQR_line_MHz": 0.054}, "O2": {"Vzz_1e21_V_per_m2": 3.9, "asymmetry": 0.0, "Vzz_axis": "along ⟨100⟩ (towards a neighbouring Pa)", "isotope": "17O", "quadrupole_coupling_size_MHz": 2.41, "highest_NQR_line_MHz": 0.724}}}, "ground_state": {"method": "r²SCAN", "program": "dft", "energy_above_hull_meV_per_atom": 66, "magnetic_order": "ferromagnetic", "kind_of_order_is_decided_in_this_method": false}, "notes_on_the_results": {"notes": ["In 10²¹ V/m², Vzz comes out as +33.3 (asymmetry 0.00) at Pa. That isn't given as a value, since the f shell may be partly filled, and this calculation can't be relied on for which of its orbitals are filled.", "At O1, a coarser mesh of k-points changes the gradient by 6%.", "By Löwdin's projections, O1's p orbital along the axis of Vzz holds 1.55 electrons, and the two across it 1.60 each on average; O2's p orbital along the axis of Vzz holds 1.47 electrons, and the two across it 1.62 each on average. These counts move charge from anions to cations, so they compare only between sites with like neighbours, and to about 0.03 electron. In our tests an imbalance of under 0.2 electron followed the gradient poorly.", "At Cs, a coarser mesh of k-points may change the gradient by up to a quarter, or by 0.04 × 10²¹ V/m² where it is small.", "The remaining notes are on the crystal's structure and ground state.", "The magnetic order is undecided, since the lowest states are too close to rank with confidence.", "The ground state's Fermi level lies about 0.4 eV below a gap of about 3.3 eV, with 2 holes between them for every 20 atoms."]}, "run_times": {"this_property": ["r²SCAN single point with electric field gradients, 2 runs (20 atoms, spin-polarised): 61 s (7×7×7 k-mesh) and 97 s (8×8×8 k-mesh) on 16 vCPUs (Intel Xeon).", "r²SCAN single point (20 atoms, 7×7×7 k-mesh, spin-polarised): 20 s on 16 vCPUs (AMD EPYC).", "Together these used 47 vCPU-minutes."]}}